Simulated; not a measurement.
{"formula": "NiCO3", "space_group": "R-3c", "property": "relaxed structure and ground state", "method": {"name": "LDA", "program": "dft", "in_general": "The crystal is relaxed with density functional theory in a plane-wave PAW code, using LDA, the local density approximation, with spin. DFT starts from a learned potential's guess (PET-MAD or PET-OMat) where that lies near the starting structure, and from the starting structure too where the guess goes far. A few collinear magnetic orders are tried wherever a moment survives, and the relaxation keeps the starting symmetry unless such an order lowers it. All this is at 0 K, for perfectly ordered crystals, without zero-point energy, spin–orbit coupling, a Hubbard U or long-range dispersion forces.", "caveats": ["Its PAW files were made for PBE, and in tests two programs' LDA formation energies typically differed by 0.01 eV per atom, and by 0.02 in oxides."]}, "structure": {"cell": {"a": 4.517, "c": 14.174}, "sites": [["Ni", "6b", 0, 0, 0], ["C", "6a", 0, 0, 0.25], ["O", "18e", 0.2838, 0, 0.25]], "relaxed_in": "LDA", "starting_structure": "a measured one from the Crystallography Open Database", "before_relaxation": {"space_group": "R-3c", "cell": {"a": 4.612, "c": 14.735}, "sites": [["Ni", "6b", 0, 0, 0], ["C", "6a", 0, 0, 0.25], ["O", "18e", 0.2799, 0, 0.25]]}}, "values": {"volume_Å3_per_atom": 8.35, "density_g_per_cm3": 4.72, "formation_energy_eV_per_atom": -1.35, "band_gap_eV": 1.19, "least_direct_gap_eV": 1.25, "magnetic_order": "antiferromagnetic", "net_spin_moment_μB_per_formula_unit": 0.0, "largest_atomic_spin_moment_μB": 1.44}, "measured": ["Measured at an unlisted temperature: a = 4.612 Å and c = 14.735 Å (Pertlik, Acta Crystallographica C, 1986; COD 9007712). The relaxed volume is 7.7% smaller. In the measured cell, the relaxed fractional coordinates put every atom within 0.02 Å of its measured place."], "notes_on_the_results": {"notes": ["Relaxed NiCO₃: space group R-3c, 10 atoms in the primitive cell, 8.35 Å³ per atom, 4.72 g/cm³", "Neighbours: Ni has 6 O at 2.01 Å [NiO₆ octahedron]. C has 3 O at 1.28 Å. O has 1 C at 1.28 Å and 2 Ni at 2.01 Å. The shortest Ni–Ni distance is 3.52 Å.", "Formation energy: −1.350 eV per atom, from ferromagnetic fcc Ni (space group Fm-3m), graphite (space group P6_3/mmc) and O₂ molecules.", "Magnetism: antiferromagnetic, with no net moment. Spins are opposed in all of the Ni–Ni pairs at 3.52 Å and in none at 4.52 Å. The spins form alternating (001) layers, 2.4 Å apart. The moments within atomic spheres, whose radii are about 0.4 of each atom's shortest bond and so grow with it, are Ni ±1.44 μB.", "This is the lowest state found from seven collinear starts. On the structure relaxed from parallel spins, rougher runs with fewer k-points give the states these energies in meV per Ni, by the share of Ni–Ni pairs that are opposed: this order (all at 3.52 Å and none at 4.52 Å), −37; 2/3 at 3.52 Å and 2/3 at 4.52 Å, −21; half at 3.52 Å and none at 4.52 Å, −18.7; half at 3.52 Å and 2/3 at 4.52 Å, −12.6; parallel, 0. With each relaxed and with the full k-points, this state lies 38 meV per Ni below parallel spins. The list leaves out further states, from −2.0 up.", "Band gap (LDA): 1.19 eV, indirect, from a point near k = (0.2, 0.16, 1.11) to a point near k = (0.11, 0.29, 0.22). The least direct gap is 1.25 eV, at a point near k = (0.25, 0.16, 0.75). Here k is in the reciprocal axes of the conventional cell."]}, "run_times": {"this_calculation": ["LDA single point, 12 runs: from 1 s (10 atoms, 196 k-points, light settings) to 35 s (20 atoms, 100 k-points, spin-polarised, light settings) on 4 vCPUs, summing to 1.9 min.", "LDA relaxation, 2 runs (10 atoms, spin-polarised): 7 s (100 k-points, 4 steps) and 23 s (245 k-points, 5 steps) on 4 vCPUs (AMD EPYC).", "LDA single point with band energies (10 atoms, 448 k-points, bands at 142 k-points, spin-polarised): 9 s on 16 vCPUs (AMD EPYC).", "LDA single point with band energies, 2 runs (10 atoms, 448 k-points, spin-polarised): 14 s (bands at 95 k-points) and 16 s (bands at 114 k-points) on 4 vCPUs (AMD EPYC).", "Together these used 14 vCPU-minutes."]}}